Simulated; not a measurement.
{"formula": "GdNiP", "space_group": "P6_3/mmc", "property": "surface energy and work function", "of": {"face": "(1 0 -1 0)", "termination": "half a plane of Gd, with NiP at 1.12 Å beneath it as cut"}, "method": {"name": "r²SCAN on a slab", "program": "dft", "known_error": "In our r²SCAN tests on four faces of Fe and Ni, work functions were 0.25 to 1.0 eV too low, and Fe's mean surface energy matched measurement; other magnets' are untested."}, "notes": ["The slab was started in the crystal's magnetic order, and no other was tried at the face.", "The surface stress is rough: in our test on one face of a metal, it went from 0.8 to 1.9 N/m with the mesh and the thickness.", "The moments are sizes, for each element's outermost atoms, however deep those lie. Each is within a sphere whose radius is about 0.4 of its atom's shortest bond, so a change in that bond at the face changes the value by that alone.", "The cut leaves half of one plane on each side, and a face that ends in a whole plane can have very different values.", "The cut breaks 22.8 Gd–Ni (2.98 to 3.00 Å), 16.3 Gd–P (2.98 to 3.00 Å) and 6.5 Ni–P (2.24 Å) bonds per nm², for the two new faces together.", "The slab is bare and stoichiometric. A learned potential (PET-OMat, with Tb for Gd) chose its cut and starting positions, from which r²SCAN relaxed it. A reconstruction may have been missed, and no other thickness was tried.", "The remaining notes are on the crystal's structure and ground state.", "r²SCAN can choose the wrong magnetic order in a metal."], "values": {"surface_energy_J_per_m2": 1.87, "work_function_eV": 2.9, "tensile_surface_stress_averaged_over_directions_N_per_m": -0.1, "outer_atoms_move_out_from_slab_middle_A": {"Gd": -0.27}, "moment_within_spheres_of_topmost_atoms_μB": {"Gd": 7.13}, "their_moment_within_spheres_in_the_crystal_μB": {"Gd": 7.12}}, "structure": {"cell": {"a": 3.887, "c": 15.821}, "sites": [["Gd", "2a", 0, 0, 0], ["Gd", "2b", 0, 0, 0.25], ["Ni", "4f", "1/3", "2/3", 0.1259], ["P", "4f", "1/3", "2/3", 0.624]], "relaxed_in": "r²SCAN", "starting_structure": "a calculated one from the Open Quantum Materials Database", "slab": {"atoms": 48, "thickness_A": 13.5, "surface_cell": {"a": 3.89, "b": 15.82, "gamma": 90.0}}}, "ground_state": {"method": "r²SCAN", "program": "dft", "energy_above_hull_meV_per_atom": 0, "magnetic_order": "ferromagnetic"}, "notes_on_the_results": {"notes": ["Another cut of this face gives 1.85 J/m²."]}, "run_times": {"this_property": ["The learned potential PET-OMat, first guess at the structure, which DFT may not use (12 atoms): 17 s on 4 vCPUs (AMD EPYC).", "The learned potential PET-OMat, screening and relaxations of candidate slabs, 3 runs (at most 96 atoms): from 26 s (1 face) to 3.5 min (13 faces) on 16 vCPUs, summing to 4.8 min.", "r²SCAN relaxation in a fixed cell, 6 runs (spin-polarised, cell with vacuum): from 22 s (12 atoms, 100 k-points, 4 steps) to 4.2 min (60 atoms, 20 k-points, 5 steps) on 16 vCPUs (AMD EPYC), summing to 14 min.", "r²SCAN single point, 8 runs (spin-polarised): from 23 s (12 atoms, 196 k-points, cell with vacuum) to 4.9 min (60 atoms, 42 k-points, cell with vacuum) on 16 vCPUs (AMD EPYC), summing to 18 min.", "r²SCAN single point (12 atoms, 1,092 k-points, spin-polarised): 3.0 min on 16 vCPUs (AMD EPYC).", "r²SCAN single point (24 atoms, 630 k-points, spin-polarised): 6 s on one H100 GPU.", "Together these used 11 vCPU-hours and 6 s of an H100.", "These runs were for 6 cuts of its faces together."]}}